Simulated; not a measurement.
{"property": "adsorption energy", "adsorbate": "O2", "adsorbate_name": "oxygen", "adsorbate_formula": "O2", "surface": "bare anatase TiO₂(101)", "series": ["Adsorption of light diatomic gases on bare anatase TiO₂(101), changing the molecule", "Adsorption of oxidants on bare anatase TiO₂(101), changing the oxidant", "Adsorption of O2 on bare oxides, changing the oxide", "Adsorption of O2 on bare TiO₂ and SrTiO₃, changing the form and face"], "definition": "The energy of the slab with one adsorbate, less those of the relaxed clean slab and the free adsorbate, so that a negative one means binding. It has no zero-point, thermal or spin–orbit term.", "method": "Plane-wave PAW DFT, with a dipole correction and Gaussian smearing of 0.01 eV, extrapolated to none. r²SCAN+rVV10 relaxed the slabs at a cutoff of 570 eV with the Γ point. rev-vdW-DF2, RPBE-D3, HSE06-D3 and ωB97M-V are self-consistent single points on those structures, at 510 eV (570 for ωB97M-V). D3 is the dftd3 library's, with zero damping for RPBE and Becke–Johnson damping for HSE06. The free adsorbate is in a box, at Γ. The DFT code's cutoffs are the middle of a smooth edge, and its single points have its search for lower electronic states. Its runs with the adsorbate are spin-polarised, with a free moment.", "slab": "The slab was cut from the bulk crystal, with 4 corrugated layers, of which the lowest is held. Its back is bare and relaxed. Its cell has 96 O and 48 Ti, and one adsorbate on one side, which is 0.86 per nm².", "search": "The learned potential PET-MAD with D3 proposed poses from 80 starts and 24 further moves. DFT took a few steps in 17 trials, starting with 0 or 2 unpaired electrons, and went on to relax 5. The search was for the whole molecule, and didn't look for its reactions, whose products may lie much lower. Starts were put in contact, so a barrier may lie between the gas and a structure here.", "known_errors": "Against 25 measured energies of small molecules on bare MgO, TiO₂ and ZnO, r²SCAN+rVV10 passed our check. It missed them by 0.12 eV on average (20% of their mean), always binding too strongly, and changes between like cases by 0.08 eV (23%). The other methods' errors in the energies were 9% in rev-vdW-DF2, 17% in RPBE-D3, 24% in HSE06-D3 and 19% in ωB97M-V. None of those adsorbates was a radical or a reactive fragment, so this case counts as unchecked. In 76 adsorptions of molecules on silicon and, less often, its oxide and nitride, mostly weak ones, the mean differences from our values corrected to CCSD(T) were 8% (0.05 eV) for r²SCAN+rVV10, 10% for rev-vdW-DF2, 12% for ωB97M-V, 15% for RPBE-D3 and 17% for HSE06-D3. In 70 random cases, two searches that were at least as thorough as this one differed by over 0.05 eV in five (by up to 1.2 eV, or about 50%), and in a sixth only one of them found a minimum with the molecule whole. So a lower structure is missed in a few per cent or more. In 25 cases, 1.3 to 2 times the area moved the energy by 0.02 eV on average (1%), and 0.19 at most. In 27 cases on nine crystalline faces, a slab half as thick again moved it by 0.01 eV on average (1%) and 0.08 at most, but on rutile TiO₂(110) the thickness moved it by up to 0.3 eV (12%).", "adsorption_energy_eV": {"r²SCAN+rVV10": -0.25, "rev-vdW-DF2": -0.17, "RPBE-D3": -0.09, "HSE06-D3": -0.17, "ωB97M-V": -0.22}, "agreement": "The 5 functionals agree on the sign. They span 0.16 eV, or 64% of r²SCAN+rVV10's value.", "in_r²SCAN+rVV10": {"geometry": {"about": "A bond here is a distance within 0.4 Å of the sum of two covalent radii, or 0.3 Å with H.", "binding": "1 of its O is bonded to 1 Ti of the surface.", "bonds_to_the_surface": {"adsorbate O to surface Ti (which had bonds to 5 O)": {"ang": [2.59], "bond_index_ICOBI": [0.09]}}, "height_of_its_lowest_O_over_the_outermost_O_ang": 1.58, "its_most_changed_bonds_free_and_adsorbed_ang": {"O–O": [[1.205, 1.206]]}, "largest_move_in_the_slab_but_for_H_ang": {"Ti": 0.04}, "shortest_distance_to_its_periodic_images_ang": 9.1}, "parts_of_the_energy_eV": {"straining_the_slab": 0.01, "straining_the_adsorbate": 0.0, "joining_the_two_in_those_shapes": -0.26}, "rVV10's_term_within_the_whole_eV": -0.12, "bader_charges_e": {"net_on_the_adsorbate's_atoms": -0.01, "at_its_closest_bonds_before_and_after": {"adsorbate O": [0.0, -0.07], "surface Ti (which had bonds to 5 O)": [2.29, 2.3]}}, "dipole_of_the_free_adsorbate_debye": 0.0, "shift_of_the_vacuum_level_on_adsorption_eV": -0.15, "moments_muB": {"free_adsorbate": 2.0, "clean_slab": 0.0, "slab_with_the_adsorbate": 2.0, "of_which_on_the_adsorbate_by_hirshfeld": 1.95}, "vibrations": {"about": "Harmonic and unscaled. The slab is fixed but for atoms bonded to the adsorbate (unless 6.5 or more times as heavy as their partner), so some modes are partly the slab's. The zero-point change is with all of it fixed. The adsorbed list has only modes with over 12% of their kinetic energy on the adsorbate. Modes against the surface are rough, and those under 100 cm⁻¹ aren't listed.", "free_per_cm": [1627], "adsorbed_per_cm": [1611, 150], "change_of_zero_point_energy_on_adsorption_eV": 0.02}, "structure": {"about": "In Å, from the slab's nearest atom, with z along the outward normal.", "cell_ang": [[11.325, 0.0, 0.0], [0.0, 10.247, 0.0], [0.0, 0.0, 30.0]], "adsorbate": ["O 0.00 -2.10 2.77", "O 0.00 -0.95 2.41"], "nearest_atoms_of_the_slab": ["Ti 0.00 0.00 0.00", "O 1.90 -0.50 0.17", "O -1.90 -0.50 0.17", "O 0.00 1.61 0.85", "O -1.89 -3.51 0.83", "O 1.89 -3.51 0.83", "O 0.00 -1.95 -0.58", "Ti 1.89 -2.34 -0.59", "Ti -1.89 -2.34 -0.59", "O 0.00 0.95 -1.52"]}}, "orbital_levels_from_the_vacuum_eV": {"about": "A thin slab's edges differ from a thick crystal's, and may be those of either face. An empty level within 1.2 eV of the vacuum is left out.", "r²SCAN+rVV10": {"clean_slab_over_the_whole_zone": {"highest_filled": -7.73, "lowest_empty": -4.96}, "free_adsorbate": {"highest_filled": -7.38, "lowest_empty": -3.94}, "clean_slab_on_the_mesh": {"highest_filled": -7.85, "lowest_empty": -4.96}, "with_the_adsorbate_on_the_mesh": {"highest_filled": -7.7, "lowest_empty": -4.82, "shares_of_those_on_the_adsorbate": [0.01, 0.92]}}, "HSE06": {"clean_slab_over_the_whole_zone": {"highest_filled": -8.46, "lowest_empty": -4.55}, "free_adsorbate": {"highest_filled": -8.58, "lowest_empty": -3.29}, "clean_slab_on_the_mesh": {"highest_filled": -8.58, "lowest_empty": -4.55}, "with_the_adsorbate_on_the_mesh": {"highest_filled": -8.43, "lowest_empty": -4.4, "shares_of_those_on_the_adsorbate": [0.0, 0.0]}}}, "runs_below": "They are those on the slab with its adsorbate, and any that ran out of memory. The references' had like inputs, and are left out with their warnings. The first steps were stopped after six on purpose, which the DFT code can call a failure.", "run_times": ["search for poses with the learned potential PET-MAD-S 1.6.0 and D3 (146 atoms): 583 s on 16 vCPUs (Intel Xeon).", "r²SCAN+rVV10 first steps from several poses in the DFT code, 4 runs (146 atoms): 566 to 819 s each on 8 vCPUs (AMD EPYC).", "r²SCAN+rVV10 relaxation, 5 runs (146 atoms): 206 to 600 s each on 8 vCPUs (AMD EPYC).", "r²SCAN+rVV10 forces at displaced structures, for vibrations, in the DFT code (146 atoms): 1,512 s on 8 vCPUs (AMD EPYC).", "r²SCAN+rVV10 single point, 2 runs (146 atoms): 933 to 1,498 s each on 8 vCPUs (AMD EPYC).", "rev-vdW-DF2 and RPBE single points (146 atoms): 968 s on 8 vCPUs (AMD EPYC).", "HSE06 single point (146 atoms): 38 s on one H100.", "ωB97M-V single point (146 atoms): 155 s on one H200."]}